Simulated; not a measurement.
{"formula": "Tl2UCl6", "space_group": "P2_1/c", "property": "Bader charges", "method": {"name": "r²SCAN+U (U = 1 eV on uranium), with Bader's analysis of the density", "program": "our DFT code", "known_error": "In our tests on over 100 crystals, our DFT code's and VASP's mean charges of an element differed by 0.01 e in the median, and by about 0.3 e at most, in perchlorates, where our DFT code's match a calculation with all the electrons."}, "notes": ["A Bader charge is not an oxidation state: in a salt it's usually smaller, and in an alloy it also counts how the atoms share the space.", "Our own script averages the atoms' charges, and gives any maximum of the density on a bond between two like atoms of a non-metal or metalloid to those atoms.", "The values leave out spin–orbit coupling.", "The remaining notes are on the crystal's structure and ground state.", "The ground state's moments on uranium are the spins alone, without the orbital moments that spin–orbit coupling brings. The real moments on uranium, and their order, may be quite different, or they may vanish.", "In our tests on UO₂, CeO₂ and CeF₃, the gap in r²SCAN+U was about 1 to 3 eV too narrow (against the measured gaps in Chen and Kaltsoyannis, J. Phys. Chem. C 126, 11426, 2022; Lukens et al., Chemical Science, 2023; and Itoh et al., Journal of Luminescence, 2009).", "With spin–orbit coupling a gap in r²SCAN+U is usually too narrow, so it needn't be nearer the real one than the gap without.", "r²SCAN+U can choose the wrong magnetic order, or give one to a crystal that really has none."], "caution": "The crystal's structure or ground state is in some doubt; see the notes after the results.", "values": {"mean_charges_e": {"Tl": 0.79, "U": 2.42, "Cl": -0.67}, "mean_basin_volumes_Å3": {"Tl": 32.4, "U": 18.8, "Cl": 34.1}}, "structure": {"cell": {"a": 7.23, "b": 8.298, "c": 11.957, "beta": 123.55}, "sites": [["Tl", "4e", 0.2782, 0.0889, 0.7463], ["U", "2a", 0, 0, 0], ["Cl", "4e", 0.143, 0.0364, 0.2538], ["Cl", "4e", 0.2225, 0.7282, 0.0547], ["Cl", "4e", 0.3494, 0.16, 0.0407]], "relaxed_in": "r²SCAN+U (U = 1 eV on uranium)", "starting_structure": "a calculated one from the Alexandria database"}, "ground_state": {"method": "r²SCAN+U", "program": "our DFT code", "energy_above_hull_meV_per_atom": 0, "magnetic_order": "ferromagnetic", "kind_of_order_is_decided_in_this_method": false}, "notes_on_the_results": {"notes": ["The basins leave out 4% of the cell, where the density is under 0.001 electrons per bohr³.", "The remaining notes are on the crystal's structure and ground state.", "The magnetic order is undecided, since the lowest states are too close to rank with confidence. The spins lie 7.2 Å or more apart and hardly couple, so they would be paramagnetic at all but the lowest temperatures."]}, "run_times": {"this_property": ["Our DFT code, r²SCAN+U single point with Bader charges (18 atoms, 72 k-points, spin-polarised): 47 s on 16 vCPUs (AMD EPYC)."]}}